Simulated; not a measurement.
{"formula": "WMoSe2S2", "space_group": "P-6m2", "property": "point defect", "of": {"defect": "N on Se's site"}, "method": {"name": "HSE06 supercell at one k-point, with the atoms held where r²SCAN+rVV10 left them after a search in PBEsol, and corrected for its size", "program": "VASP 6.6.1, with our DFT code for the band gap and the permittivities, and pydefect 0.10.1 for the correction"}, "notes": ["Charges from +1 to −1 were calculated, in a supercell of 54 atoms whose images lie 9.7 Å apart. There, at one mean-value k-point, away from Γ, VASP relaxed eight defect structures with PBEsol, and then, with r²SCAN+rVV10, the best at each charge that the defect held. A relaxation stops, often at its first step in the second functional, once it is predicted to gain under 4 meV more in the first or 8 meV in the second, and that gain is counted. One that runs out of steps may have up to 50 meV left. The size correction (after Kumagai and Oba) uses a static permittivity of 6.1 to 14.9 by axis.", "Only the nearest neighbours are listed, so longer bonds may be left out."], "caution": "Some of these results are doubtful; see the notes after them.", "values": {"host_band_gap_eV": 1.25, "stable_charges": [0, -1], "transition_levels": [{"charges": "0/-1", "above_valence_band_eV": null, "below_conduction_band_eV": null}]}, "structure": {"cell": {"a": 3.232, "c": 12.814}, "sites": [["W", "1a", 0, 0, 0], ["Mo", "1d", "1/3", "2/3", 0.5], ["Se", "2g", 0, 0, 0.3687], ["S", "2h", "1/3", "2/3", 0.1204]], "relaxed_in": "r²SCAN+rVV10", "starting_structure": "a calculated one from the Alexandria database"}, "ground_state": {"method": "r²SCAN+rVV10", "program": "our DFT code", "energy_above_hull_meV_per_atom": 13, "magnetic_order": "none"}, "notes_on_the_results": {"notes": ["VASP then ran HSE06 on two of the defect's structures and on the perfect cell, with the atoms held. Those are the states that were stable in r²SCAN or might become so, and the hybrid hasn't tested any other charge. The valence-band top is the perfect cell's highest level, moved by r²SCAN's step from its k-point to the true top, and the gap of 1.3 eV is HSE06's by our DFT code. These values leave out spin–orbit coupling, which narrows the ground state's gap by 0.04 eV.", "A carrier that is widely spread in r²SCAN isn't shown to be localised in the hybrid. In so small a cell its exchange with itself and the size correction then make its level too deep, so that isn't settled. In our tests such acceptors came out 0.15 to 0.35 eV deeper than measured.", "As the Fermi level rises through the gap, the defect's charge goes from 0 to −1. (0/−1) isn't settled, and came out 0.73 eV above the valence-band top and 0.53 eV below the conduction-band bottom. No positive state was found to be stable in the gap.", "Counting from the valence-band top, the study from r²SCAN+rVV10's energies, in the same gap, has (0/−1) at 0.43 eV.", "At a charge of −1, it has 3 Mo at 2.00 Å, where Se had 3 Mo at 2.51 Å, and lies 0.7 Å off the site. At a charge of 0, with one unpaired electron and 70% of the atoms' spin on two Mo and one N, it has 3 Mo at 1.98 to 2.01 Å, where Se had 3 Mo at 2.51 Å, and lies 0.8 Å off the site.", "The remaining notes are on the crystal's structure and ground state.", "At its size, the gap in r²SCAN+rVV10 is typically 20 to 40% too narrow, by our tests, and can be under half the real one."], "on_the_method": {"known_error": "Only two deep acceptors' levels were checked, which were 0.06 and 0.13 eV deeper than measured."}}, "run_times": {"this_property": ["Our DFT code, r²SCAN single point, 2 runs (6 atoms): 3 s (98 k-points) and 6 s (432 k-points) on 4 vCPUs (AMD EPYC).", "Our DFT code, r²SCAN single point with band energies, 3 runs (6 atoms): from 6 s (300 k-points, bands at 12 k-points) to 20 s (300 k-points, bands at 124 k-points) on 4 vCPUs, summing to 35 s.", "Our DFT code, HSE06 single point with band energies (6 atoms, 243 k-points, bands at 2 k-points): 54 s on 16 vCPUs (Intel Xeon).", "Our DFT code, HSE06 single point (6 atoms, 243 k-points): 59 s on 16 vCPUs (AMD EPYC).", "Our DFT code, r²SCAN DFPT Γ-point phonons, permittivity and Born charges with their ground state (6 atoms, 300 k-points, further k-points of its own for the field's response): 19 s on 16 vCPUs (AMD EPYC).", "pydefect, finite-size charge corrections, 8 runs: 2 to 3 s each on 4 vCPUs, summing to 21 s.", "Its runs, timed or not, include those on the perfect crystal, and the semilocal search for the defect's structures."]}}